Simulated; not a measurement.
{"formula": "Sr2MgGeN", "space_group": "P4/mmm", "property": "relaxed structure and formation energy", "method": {"name": "r²SCAN", "program": "dft", "known_error": "On compounds other than oxides and halides in our tests, it missed measured formation enthalpies by 0.06 eV per atom and volumes by 1.6% on average. Its competing phases and elements may have used any of our builds. Put on one zero, their energies agreed within 0.13 meV per atom in nine of ten, but about one magnetic run in fifty ended in another state."}, "notes": ["A learned potential took the relaxation's first steps, and DFT finished it. No distortion of lower symmetry was looked for, except any that an order of spins or orbitals brings, so the crystal may be unstable against one.", "The hull is built from a list of measured and predicted phases of these elements, in the same method. Most of those were relaxed by a learned potential and then loosely by DFT, which in a few left the potential's cell as it was.", "The states at the Fermi level are averaged over about 0.1 eV.", "The formation energy is relative to fcc Sr (ferromagnetic in r²SCAN, unlike the real metal; the moments lower that metal by about 8 meV per Sr atom), hcp Mg, diamond Ge and N₂ molecules.", "Our list of phases has no other structure of this formula, so none was compared."], "structure": {"cell": {"a": 5.364, "c": 4.052}, "sites": [["Sr", "2e", 0, 0.5, 0.5], ["Mg", "1a", 0, 0, 0], ["Ge", "1c", 0.5, 0.5, 0], ["N", "1b", 0, 0, 0.5]], "relaxed_in": "r²SCAN", "before_relaxation": {"source": "a calculated one from the Alexandria database", "space_group": "P4/mmm", "cell": {"a": 5.403, "c": 4.073}, "sites": [["Sr", "2e", 0, 0.5, 0.5], ["Mg", "1a", 0, 0, 0], ["Ge", "1c", 0.5, 0.5, 0], ["N", "1b", 0, 0, 0.5]]}}, "values": {"formation_energy_eV_per_atom": -0.643, "energy_above_hull_meV_per_atom": 132, "cohesive_energy_eV_per_atom": 3.44, "band_gap_eV": 0.0, "states_at_fermi_level_per_eV_per_atom": 0.31, "unenhanced_sommerfeld_coefficient_mJ_per_K2_per_mol_of_atoms": 0.73, "density_g_per_cm3": 4.08, "volume_Å3_per_atom": 23.32, "magnetic_order": "none", "dimensions_of_bonding": 3, "is_polar": false, "nearest_neighbours_Å": {"Mg–N": 2.03, "Sr–N": 2.68, "Sr–Ge": 3.36}, "neighbours": {"Sr": "2 N at 2.68 Å (180° apart), 4 Mg at 3.36 Å and 4 Ge at 3.36 Å", "Mg": "2 N at 2.03 Å (180° apart)", "Ge": "8 Sr at 3.36 Å", "N": "2 Mg at 2.03 Å (180° apart) and 4 Sr at 2.68 Å [NMg₂Sr₄ octahedron]"}, "shortest_distances_of_other_pairs_Å": {"Sr–Sr": 3.79, "Mg–Ge": 3.79}, "lowest_mixture_of_other_formulas": [{"formula": "Sr2Ge", "space_group": "Pnma", "share_of_atoms": 0.386, "formation_energy_eV_per_atom": -0.649, "structure_is_from": "the Materials Project"}, {"formula": "SrMg2N2", "space_group": "P-3m1", "share_of_atoms": 0.286, "formation_energy_eV_per_atom": -0.872, "structure_is_from": "the Materials Project"}, {"formula": "Sr6Ge5N2", "space_group": "Pmmn", "share_of_atoms": 0.186, "formation_energy_eV_per_atom": -0.777, "structure_is_from": "the Materials Project"}, {"formula": "Mg3N2", "space_group": "Ia-3", "share_of_atoms": 0.143, "formation_energy_eV_per_atom": -0.922, "structure_is_from": "the Materials Project"}], "energy_above_that_mixture_meV_per_atom": 132}, "notes_on_the_results": {"notes": ["No lower state came from starting with parallel or opposed spins."]}, "run_times": {"relaxation_and_ground_state": ["The learned potential PET-MAD, first guess at the structure, which DFT may not use (5 atoms): 12 s on 4 vCPUs (AMD EPYC).", "r²SCAN single point, 11 runs: from 4 s (5 atoms, 300 k-points, light settings) to 26 s (10 atoms, 160 k-points, spin-polarised, light settings) on 4 vCPUs, summing to 1.9 min.", "r²SCAN relaxation (5 atoms, 300 k-points, 4 steps): 10 s on 4 vCPUs (AMD EPYC).", "r²SCAN single point with band energies (5 atoms, 360 k-points, bands at 194 k-points): 7 s on 4 vCPUs (AMD EPYC).", "Together these used 9.6 vCPU-minutes."]}}